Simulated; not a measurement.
{"formula": "Mn6OF11", "space_group": "Cm", "property": "magnetic ground state among collinear orders", "method": {"name": "r²SCAN+U (U = 1.7 eV on Mn)", "program": "dft", "known_error": "On oxides and halides with a U in our tests, it told rightly whether a magnet has a net moment or is an antiferromagnet in 158 of 184, missed measured ordered moments by 0.3 μB on average, and gave an order to 10 of 11 that really have none. Its competing phases and elements may have used any of our builds. Put on one zero, their energies agreed within 0.13 meV per atom in nine of ten, but about one magnetic run in fifty ended in another state."}, "notes": ["The moments are spins alone, and a site's is that within a sphere whose radius is about 0.4 of its atom's shortest bond.", "A label such as Mn1 counts that element's sites, in the structure's order.", "In our tests on five chlorides and bromides, the gap in r²SCAN with a U was up to 1.5 eV too narrow. We have tested no fluoride, whose gap may be several eV too narrow."], "caution": "Some of these results are doubtful; see the notes after them.", "values": {"magnetic_order": "ferrimagnetic", "kind_of_order_is_decided_in_this_method": true, "net_moment_μB_per_formula_unit": 9.0, "magnetisation_T": 0.46, "site_moments_μB": {"Mn1": 4.13, "Mn2": 3.47, "Mn3": 4.12, "Mn4": -4.21, "Mn5": -4.23, "Mn6": 4.26, "O": -0.04, "F5": 0.04}, "list_of_orders": [{"order": "the ground state's order (spins opposed in none of the Mn1–Mn3 pairs at 3.13 Å, none of the Mn4–Mn5 pairs at 3.27 Å, all of the Mn2–Mn4 pairs at 3.30 Å, all of the Mn2–Mn5 pairs at 3.32 Å, none of the Mn3–Mn6 pairs at 3.38 Å, all of the Mn1–Mn4 pairs at 3.81 Å, all of the Mn4–Mn6 pairs at 3.85 Å and all of the Mn5–Mn6 pairs at 3.86 Å)", "energy_meV_per_magnetic_atom": -8.0}, {"order": "spins opposed in none of the Mn1–Mn3 pairs at 3.13 Å, none of the Mn4–Mn5 pairs at 3.27 Å, none of the Mn2–Mn4 pairs at 3.30 Å, all of the Mn2–Mn5 pairs at 3.32 Å, all of the Mn3–Mn6 pairs at 3.38 Å, all of the Mn1–Mn4 pairs at 3.81 Å, all of the Mn4–Mn6 pairs at 3.85 Å and all of the Mn5–Mn6 pairs at 3.86 Å", "energy_meV_per_magnetic_atom": -7.4}, {"order": "spins opposed in none of the Mn1–Mn3 pairs at 3.13 Å, all of the Mn4–Mn5 pairs at 3.27 Å, none of the Mn2–Mn4 pairs at 3.30 Å, all of the Mn2–Mn5 pairs at 3.32 Å, all of the Mn3–Mn6 pairs at 3.38 Å, none of the Mn1–Mn4 pairs at 3.81 Å, all of the Mn4–Mn6 pairs at 3.85 Å and none of the Mn5–Mn6 pairs at 3.86 Å", "energy_meV_per_magnetic_atom": -5.0}, {"order": "parallel spins", "energy_meV_per_magnetic_atom": 0}, {"order": "spins opposed in all of the Mn1–Mn3 pairs at 3.13 Å, none of the Mn4–Mn5 pairs at 3.27 Å, none of the Mn2–Mn4 pairs at 3.30 Å, none of the Mn2–Mn5 pairs at 3.32 Å, all of the Mn3–Mn6 pairs at 3.38 Å, all of the Mn1–Mn4 pairs at 3.81 Å, all of the Mn4–Mn6 pairs at 3.85 Å and all of the Mn5–Mn6 pairs at 3.86 Å", "energy_meV_per_magnetic_atom": 3.4}]}, "structure": {"cell": {"a": 9.39, "b": 6.897, "c": 7.513, "beta": 109.56}, "sites": [["Mn", "2a", 0, 0, 0], ["Mn", "2a", 0.0031, 0, 0.469], ["Mn", "2a", 0.3152, 0, 0.323], ["Mn", "2a", 0.3309, 0, 0.8152], ["Mn", "2a", 0.6614, 0, 0.1443], ["Mn", "2a", 0.669, 0, 0.6349], ["O", "2a", 0.0909, 0, 0.288], ["F", "2a", 0.2311, 0, 0.0215], ["F", "2a", 0.438, 0, 0.6157], ["F", "2a", 0.5509, 0, 0.3421], ["F", "2a", 0.7628, 0, 0.9338], ["F", "2a", 0.908, 0, 0.6724], ["F", "4b", 0.1621, 0.1929, 0.6383], ["F", "4b", 0.3328, 0.3098, 0.3214], ["F", "4b", 0.498, 0.1979, 0.9751]], "relaxed_in": "r²SCAN+U (U = 1.7 eV on Mn)", "starting_structure": "a calculated one from the Alexandria database"}, "ground_state": {"method": "r²SCAN+U", "program": "dft", "energy_above_hull_meV_per_atom": 28}, "notes_on_the_results": {"notes": ["By their coarse meshes of k-points, the list's energies can be several meV off.", "Another structure of this formula, one from the Materials Project in space group P-1, lies 17 meV per atom below the crystal.", "Spins are parallel out to 3.26 Å, and opposed in all of the Mn2–Mn4 pairs at 3.30 Å and in all of the Mn2–Mn5 pairs at 3.32 Å.", "This is the lowest state found from 50 collinear starts. The list's distances and energies, per Mn, are from rougher runs with fewer k-points, on the structure relaxed from parallel spins. With the two compared states relaxed and with the full k-points, this state lies 8.3 meV per Mn below parallel spins. The list leaves out further states, from −4.8 up.", "The electrons with a U may settle in several states, and this is the lowest that a search found in this cell."]}}